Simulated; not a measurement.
{"formula": "YCoAl4", "space_group": "Cmcm", "property": "orbital make-up of the electronic states", "method": {"name": "r²SCAN, with Löwdin's projections of the states", "program": "our DFT code", "known_error": "In our tests on 61 crystals, our DFT code and VASP agreed within 0.05 eV on a centre and 1 point on a share nine times in ten, but another choice of orbitals often changes a share by 10 to 60% of itself, and typically moves a centre by 0.1 eV, or by 0.3 for an early metal's d and 0.7 for a metal's p."}, "notes": ["Our DFT code projects the states on free atoms' orbitals, made orthogonal by Löwdin's method, and our own script averages over energy, so counts and shares are approximate.", "A shell's centre is the mean energy of the middle 80% of its filled states, over all its element's atoms, and its marks are the means around their 10% and 90% points. Its count includes its share of the bonds, so a formally empty shell has one too.", "Energies are from the Fermi level, and states are counted down to −12 eV, or −17 for Y 4d and Al 3p. A shell may have gaps between its marks, so its centre is a mean and needn't be a level. Weight in a distant band can pull a mark far out, and the centre too.", "Densities of states are of both spins, and are converged to about 5%, except beside narrow peaks and in dips. Those at the Fermi level are averaged over about 0.1 eV, so beside a steep edge they take in its tail.", "The rest of the states lies in shells that aren't named, such as most elements' outer s, or in no orbital, as between the atoms. Most metals' empty p shells aren't projected on, so their neighbours' counts and shares take in part of that weight.", "The d shell of Y is wide enough to take in part of the neighbours' states, so its weight in the filled states and at the Fermi level can be too high.", "The remaining notes are on the crystal's structure and ground state.", "r²SCAN puts the magnetic metals Cr, Fe and Co too low in energy beside many of their compounds, so one that has been made can seem unstable, most of all where that element is among its competing phases."], "values": {"filled_shells": {"Y 4d": {"electrons_per_atom": 2.3, "centre_eV": -2.39, "lower_mark_eV": -5.8, "upper_mark_eV": -0.5}, "Co 3d": {"electrons_per_atom": 8.1, "centre_eV": -1.63, "lower_mark_eV": -3.1, "upper_mark_eV": -0.7}, "Al 3p": {"electrons_per_atom": 2.1, "centre_eV": -3.32, "lower_mark_eV": -7.3, "upper_mark_eV": -0.8}}, "states_at_the_fermi_level_per_eV_per_atom": 0.33, "mean_states_per_eV_per_atom_in_ranges_from_the_fermi_level": {"−1.5 to 0 eV": 0.8, "−0.3 to 0 eV": 0.34, "0 to 0.3 eV": 0.32, "0 to 1.5 eV": 0.33}, "shares_at_the_fermi_level_percent": {"Al 3p": 39, "Co 3d": 28, "Y 4d": 21, "the rest": 13}, "states_at_the_fermi_level_per_eV_per_atom_of_its_element": {"Y 4d": 0.4, "Co 3d": 0.55, "Al 3p": 0.19}}, "structure": {"cell": {"a": 4.033, "b": 15.529, "c": 6.515}, "sites": [["Y", "4c", 0, 0.3806, 0.25], ["Co", "4c", 0, 0.7256, 0.25], ["Al", "4a", 0, 0, 0], ["Al", "4c", 0, 0.5789, 0.25], ["Al", "8f", 0, 0.1913, 0.0535]], "relaxed_in": "r²SCAN", "starting_structure": "a calculated one from the Alexandria database"}, "ground_state": {"method": "r²SCAN", "program": "our DFT code", "energy_above_hull_meV_per_atom": 29, "magnetic_order": "none"}, "notes_on_the_results": {"notes": ["Within 1.5 eV of the Fermi level the density of states, per eV and atom and averaged over about 0.1 eV, is highest (1.52) at −1.25 eV. It stays above half of that from −1.43 to −0.63 eV. Within 1.5 eV of the Fermi level it is lowest (0.21) at +0.85 eV.", "The remaining notes are on the crystal's structure and ground state.", "Another structure of this formula, one built by analogy with a form of CeCoAl₄, in space group Pmma, lies 24 meV per atom below the crystal."]}, "run_times": {"this_property": ["Our DFT code, r²SCAN single point with density of states (12 atoms, 486 k-points, 2,890-point k-mesh for the density of states): 31 s on 16 vCPUs (AMD EPYC)."]}}